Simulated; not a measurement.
{"formula": "Sc", "space_group": "P6_3/mmc", "property": "relaxed structure and ground state", "method": {"name": "r²SCAN", "program": "dft", "in_general": "The crystal is relaxed with density functional theory in a plane-wave PAW code, using r²SCAN, a meta-GGA functional, with spin. DFT starts from a learned potential's guess (PET-MAD or PET-OMat) where that lies near the starting structure, and from the starting structure too where the guess goes far. A few collinear magnetic orders are tried wherever a moment survives, and the relaxation keeps the starting symmetry unless such an order lowers it. All this is at 0 K, for perfectly ordered crystals, without zero-point energy, spin–orbit coupling, a Hubbard U or long-range dispersion forces."}, "structure": {"cell": {"a": 3.287, "c": 5.333}, "sites": [["Sc", "2c", "1/3", "2/3", 0.25]], "relaxed_in": "r²SCAN", "starting_structure": "a measured one from the Crystallography Open Database", "before_relaxation": {"space_group": "P6_3/mmc", "cell": {"a": 3.309, "c": 5.268}, "sites": [["Sc", "2c", "1/3", "2/3", 0.25]]}}, "values": {"volume_Å3_per_atom": 24.95, "density_g_per_cm3": 2.99, "formation_energy_eV_per_atom": 0.0, "cohesive_energy_eV_per_atom": 4.03, "band_gap_eV": 0.0, "magnetic_order": "ferromagnetic", "net_spin_moment_μB_per_formula_unit": 0.68, "largest_atomic_spin_moment_μB": 0.45}, "measured": ["Measured at an unlisted temperature: a = 3.309 Å and c = 5.268 Å (Saw et al., Physical Review B, 1983; COD 9011704). The relaxed volume is 0.1% smaller."], "notes_on_the_results": {"notes": ["Relaxed Sc: space group P6_3/mmc, 2 atoms in the primitive cell, 24.95 Å³ per atom, 2.99 g/cm³", "Neighbours: Sc has 12 Sc (6 at 3.27 and 6 at 3.29 Å) [anticuboctahedron].", "Formation energy: 0.000 eV per atom, from hcp Sc (space group P6_3/mmc, ferromagnetic in r²SCAN, unlike the real metal; the moments lower it by about 40 meV per atom).", "Magnetism: ferromagnetic, with a net moment of 0.68 μB per formula unit (μ₀M = 0.318 T). The moments within atomic spheres, whose radii are about 0.4 of each atom's shortest bond and so grow with it, are Sc 0.45 μB.", "This is the lowest state found from eight collinear starts. On the structure relaxed from parallel spins, rougher runs with fewer k-points give the states these energies in meV per Sc, by the share of Sc–Sc pairs that are opposed: parallel, 0; half at 3.27 Å, +13.5; all at 3.27 Å (0.2 μB on Sc), +32; no moments, +45. With each relaxed and with the full k-points, the best other state lies 13.5 meV per Sc higher.", "Band gap (r²SCAN): none, so it is a metal. The density of states at the Fermi level, averaged over about 0.1 eV, is 0.84 per eV per atom. Its spin polarisation is 16%, in favour of the minority spin."]}, "run_times": {"this_calculation": ["r²SCAN single point, 9 runs: from 2 s (2 atoms, 245 k-points, spin-polarised) to 22 s (4 atoms, 784 k-points, spin-polarised, light settings) on 4 vCPUs, summing to 85 s.", "r²SCAN single point, 2 runs (spin-polarised, light settings): 18 s (4 atoms, 784 k-points) and 37 s (8 atoms, 384 k-points) on 16 vCPUs.", "r²SCAN relaxation (2 atoms, 2,250 k-points, spin-polarised, 4 steps): 19 s on 4 vCPUs (AMD EPYC).", "r²SCAN relaxation, 4 runs (spin-polarised): from 12 s (4 atoms, 484 k-points, 4 steps) to 18 s (4 atoms, 2,800 k-points, 3 steps) on 16 vCPUs, summing to 60 s.", "r²SCAN single point with band energies (2 atoms, 5,600 k-points, bands at 326 k-points, spin-polarised): 42 s on 4 vCPUs (Intel Xeon).", "Together these used 40 vCPU-minutes."]}}